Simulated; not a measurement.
{"formula": "Hf2MnCu", "space_group": "Fm-3m", "property": "relaxed structure and formation energy", "method": {"name": "r²SCAN", "program": "our DFT code", "known_error": "On alloys and other crystals with few anions or none in our tests, it missed measured formation enthalpies by 0.05 eV per atom and volumes by 1.5% on average. Its competing phases and elements may have used any of our builds. Put on one zero, their energies agreed within 0.13 meV per atom in nine of ten, but about one magnetic run in fifty ended in another state."}, "notes": ["A learned potential took the relaxation's first steps, and DFT finished it. No distortion of lower symmetry was looked for, except any that an order of spins or orbitals brings, so the crystal may be unstable against one.", "The values with spin–orbit coupling rest on a further run, with no atom moved. All the others leave it out. In our tests on six compounds, our DFT code and VASP differed by 0.01 eV per atom on average in the coupling's effect on the formation energy.", "The hull is built from a list of measured and predicted phases of these elements, in the same method. Most of those were relaxed by a learned potential and then loosely by DFT, which in a few left the potential's cell as it was.", "In our tests the cohesive energies of 22 transition metals missed by 0.4 eV per atom on average, and a compound carries its elements' errors in proportion.", "The states at the Fermi level are averaged over about 0.1 eV.", "The formation energy is relative to hcp Hf, antiferromagnetic δ-Mn (lower in r²SCAN than its usual form) and fcc Cu.", "Our list of phases has no other structure of this formula, so none was compared."], "structure": {"cell": {"a": 6.356}, "sites": [["Hf", "8c", 0.25, 0.25, 0.25], ["Mn", "4a", 0, 0, 0], ["Cu", "4b", 0.5, 0.5, 0.5]], "relaxed_in": "r²SCAN", "before_relaxation": {"source": "a calculated one from the Alexandria database", "space_group": "Fm-3m", "cell": {"a": 6.391}, "sites": [["Hf", "8c", 0.25, 0.25, 0.25], ["Mn", "4a", 0, 0, 0], ["Cu", "4b", 0.5, 0.5, 0.5]]}}, "values": {"formation_energy_eV_per_atom": -0.046, "energy_above_hull_meV_per_atom": 128, "cohesive_energy_eV_per_atom": 5.01, "band_gap_eV": 0.0, "states_at_fermi_level_per_eV_per_atom": 0.64, "unenhanced_sommerfeld_coefficient_mJ_per_K2_per_mol_of_atoms": 1.5, "density_g_per_cm3": 12.3, "volume_Å3_per_atom": 16.05, "magnetic_order": "none", "formation_energy_with_spin_orbit_eV_per_atom": -0.056, "band_gap_with_spin_orbit_eV": 0.0, "states_at_fermi_level_with_spin_orbit_per_eV_per_atom": 0.67, "dimensions_of_bonding": 3, "is_polar": false, "nearest_neighbours_Å": {"Hf–Cu": 2.75, "Hf–Mn": 2.75}, "neighbours": {"Hf": "4 Cu at 2.75 Å, 4 Mn at 2.75 Å and 6 Hf at 3.18 Å", "Mn": "8 Hf at 2.75 Å and 6 Cu at 3.18 Å", "Cu": "8 Hf at 2.75 Å and 6 Mn at 3.18 Å"}, "lowest_mixture_of_other_formulas": [{"formula": "Hf2Cu", "space_group": "I4/mmm", "share_of_atoms": 0.462, "formation_energy_eV_per_atom": -0.153, "structure_is_from": "the Materials Project"}, {"formula": "HfMn2", "space_group": "P6_3/mmc", "share_of_atoms": 0.375, "formation_energy_eV_per_atom": -0.192, "structure_is_from": "the Materials Project"}, {"formula": "Hf7Cu10", "space_group": "Cmce", "share_of_atoms": 0.164, "formation_energy_eV_per_atom": -0.19, "structure_is_from": "the Materials Project"}], "energy_above_that_mixture_meV_per_atom": 128}, "notes_on_the_results": {"notes": ["The relaxed crystal is itself among the listed phases, one built by analogy with a form of Hf₂TcCu.", "This is the lowest state found from five collinear starts. With the two compared states relaxed and with the full k-points, this state lies 145 meV per Mn below parallel spins."]}, "run_times": {"relaxation_and_ground_state": ["The learned potential PET-OMat, first guess at the structure, which DFT may not use (4 atoms): 9 s on 4 vCPUs (AMD EPYC).", "Our DFT code, r²SCAN single point, 10 runs: from 5 s (4 atoms, 864 k-points, light settings) to 43 s (8 atoms, 432 k-points, spin-polarised, light settings) on 4 vCPUs, summing to 2.8 min.", "Our DFT code, r²SCAN single point (16 atoms, 216 k-points, spin-polarised, light settings): 10 s on 16 vCPUs (AMD EPYC).", "Our DFT code, r²SCAN relaxation, 3 runs (4 atoms): from 11 s (9×9×9 k-mesh, 5 steps) to 15 s (8×8×8 k-mesh, spin-polarised, 6 steps) on 4 vCPUs (Intel Xeon), summing to 41 s.", "Our DFT code, r²SCAN relaxation (4 atoms, 15×15×15 k-mesh, spin-polarised, 5 steps): 31 s on 16 vCPUs (Intel Xeon).", "Our DFT code, r²SCAN single point, 2 runs (4 atoms, spin-polarised, light settings): 14 s (9×9×9 k-mesh) and 24 s (864 k-points) on 4 vCPUs (Intel Xeon).", "Our DFT code, r²SCAN single point with band energies (4 atoms, 9×9×9 k-mesh, bands at 132 k-points): 9 s on 4 vCPUs (Intel Xeon).", "Our DFT code, r²SCAN single point with density of states (4 atoms, 13×13×13 k-mesh): 13 s on 4 vCPUs (Intel Xeon).", "Our DFT code, r²SCAN+SOC single point with density of states (4 atoms, 13×13×13 k-mesh): 18 s on 16 vCPUs (Intel Xeon).", "Together these used 34 vCPU-minutes."]}}